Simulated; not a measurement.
{"series": "Ions by the loss of H from IrHL (L neutral), in the gas", "what_changes": "the ligand L", "about": "These values are gathered from the members' own records, and the series may have further members that aren't given here. A pair of members is compared in the methods that have both. The methods disagree on it if two put it in opposite orders, each by more than any stated margin, and it's otherwise too close to tell if one is within that margin. Signs are counted likewise. A percentage is null where the mean size is within the margin. Agreement between methods doesn't show that they're right.", "quantities": [{"quantity": "the threshold at 0 K of dissociative attachment, with the electron on what is lost, in eV", "methods_and_checks": ["A threshold is the least energy that an electron has to bring for the parts at rest, with no barrier or resonance calculated, and a negative one means that the step gives out energy. Single points in PySCF, in a triple-zeta basis with diffuse functions (quadruple zeta for CCSD(T)), on ωB97X-D3(BJ) structures, with a shared spin–orbit shift and, unless the value is vertical, zero-point energy. A member may never have been made. Each ion has the lowest form that any start reached. Other isomers weren't searched for, and may lie lower. Thresholds of attachment aren't checked against measurements."], "members": [{"member": "e⁻ + IrH(chd) → Ir(chd) + H⁻ (L = chd, 1,3-cyclohexadiene)", "ωB97M-V": 3.05, "PBE0-D3(BJ)": 3.12, "r²SCAN-D4": 3.04, "B2GP-PLYP-D3(BJ)": 3.22, "CCSD(T)": 3.03}, {"member": "e⁻ + IrH(CO) → Ir(CO) + H⁻ (L = CO, carbonyl)", "note": "The spin–orbit shift, which is only rough for a transition metal's ions, is 0.31 eV for this value.", "ωB97M-V": 1.87, "PBE0-D3(BJ)": 2.11, "r²SCAN-D4": 2.12, "B2GP-PLYP-D3(BJ)": 2.2, "CCSD(T)": 2.09}, {"member": "e⁻ + IrH(PF3) → Ir(PF3) + H⁻ (L = PF3, trifluorophosphine)", "ωB97M-V": 1.88, "PBE0-D3(BJ)": 2.11, "r²SCAN-D4": 2.13, "B2GP-PLYP-D3(BJ)": 2.2, "CCSD(T)": 2.11}], "agreement": {"margin": 0.05, "all methods": {"on_each_member's_sign": {"agree": 3, "disagree": 0}, "on_each_pair's_order": {"agree": 2, "disagree": 0, "too_close_to_tell": 1}}, "PBE0-D3(BJ) against ωB97M-V": {"on_each_member's_sign": {"agree": 3, "disagree": 0}, "on_each_pair's_order": {"agree": 2, "disagree": 0, "too_close_to_tell": 1}, "mean_difference": 0.18, "mean_absolute_difference_as_percent_of_the_mean_size": 7.9, "mean_absolute_difference_in_changes_between_members_as_percent_of_their_mean_size": 14.4}, "r²SCAN-D4 against ωB97M-V": {"on_each_member's_sign": {"agree": 3, "disagree": 0}, "on_each_pair's_order": {"agree": 2, "disagree": 0, "too_close_to_tell": 1}, "mean_difference": 0.163, "mean_absolute_difference_as_percent_of_the_mean_size": 7.5, "mean_absolute_difference_in_changes_between_members_as_percent_of_their_mean_size": 22.0}, "B2GP-PLYP-D3(BJ) against ωB97M-V": {"on_each_member's_sign": {"agree": 3, "disagree": 0}, "on_each_pair's_order": {"agree": 2, "disagree": 0, "too_close_to_tell": 1}, "mean_difference": 0.273, "mean_absolute_difference_as_percent_of_the_mean_size": 12.1, "mean_absolute_difference_in_changes_between_members_as_percent_of_their_mean_size": 13.6}, "CCSD(T) against ωB97M-V": {"on_each_member's_sign": {"agree": 3, "disagree": 0}, "on_each_pair's_order": {"agree": 2, "disagree": 0, "too_close_to_tell": 1}, "mean_difference": 0.143, "mean_absolute_difference_as_percent_of_the_mean_size": 6.9, "mean_absolute_difference_in_changes_between_members_as_percent_of_their_mean_size": 21.2}}}, {"quantity": "the threshold at 0 K of dissociative ionisation, in eV", "methods_and_checks": ["A threshold is the least energy that an electron has to bring for the parts at rest, with no barrier or resonance calculated, and a negative one means that the step gives out energy. Single points in PySCF, in a triple-zeta basis with diffuse functions (quadruple zeta for CCSD(T)), on ωB97X-D3(BJ) structures, with a shared spin–orbit shift and, unless the value is vertical, zero-point energy. A member may never have been made. Each ion has the lowest form that any start reached. Other isomers weren't searched for, and may lie lower. The check that follows covers only the members that are marked as within it. On 16 measured thresholds of dissociative ionisation (of halomethanes, three hydrides and three carbonyls), ωB97M-V is off by a mean of 0.25 eV (2.1%), which passes the limit of 3% that was set beforehand, as do its trends."], "members": [{"member": "e⁻ + IrH(chd) → Ir(chd)⁺ + H + 2 e⁻ (L = chd, 1,3-cyclohexadiene)", "ωB97M-V": 9.79, "PBE0-D3(BJ)": 9.72, "r²SCAN-D4": 9.89, "B2GP-PLYP-D3(BJ)": 9.7, "CCSD(T)": 9.84}, {"member": "e⁻ + IrH(CO) → Ir(CO)⁺ + H + 2 e⁻ (L = CO, carbonyl)", "note": "ωB97M-V is 0.44 eV from CCSD(T) for this value, so the main value is unsure. The spin–orbit shift, which is only rough for a transition metal's ions, is 0.34 eV for this value.", "ωB97M-V": 11.04, "PBE0-D3(BJ)": 11.26, "r²SCAN-D4": 11.53, "B2GP-PLYP-D3(BJ)": 11.46, "CCSD(T)": 11.49}, {"member": "e⁻ + IrH(PF3) → Ir(PF3)⁺ + H + 2 e⁻ (L = PF3, trifluorophosphine)", "note": "ωB97M-V is 0.38 eV from CCSD(T) for this value, so the main value is unsure. The spin–orbit shift, which is only rough for a transition metal's ions, is 0.33 eV for this value.", "ωB97M-V": 10.84, "PBE0-D3(BJ)": 10.92, "r²SCAN-D4": 11.12, "B2GP-PLYP-D3(BJ)": 11.15, "CCSD(T)": 11.23}], "agreement": {"margin": 0.05, "all methods": {"on_each_member's_sign": {"agree": 3, "disagree": 0}, "on_each_pair's_order": {"agree": 3, "disagree": 0}}, "PBE0-D3(BJ) against ωB97M-V": {"on_each_member's_sign": {"agree": 3, "disagree": 0}, "on_each_pair's_order": {"agree": 3, "disagree": 0}, "mean_difference": 0.0767, "mean_absolute_difference_as_percent_of_the_mean_size": 1.2, "mean_absolute_difference_in_changes_between_members_as_percent_of_their_mean_size": 23.2}, "r²SCAN-D4 against ωB97M-V": {"on_each_member's_sign": {"agree": 3, "disagree": 0}, "on_each_pair's_order": {"agree": 3, "disagree": 0}, "mean_difference": 0.29, "mean_absolute_difference_as_percent_of_the_mean_size": 2.7, "mean_absolute_difference_in_changes_between_members_as_percent_of_their_mean_size": 31.2}, "B2GP-PLYP-D3(BJ) against ωB97M-V": {"on_each_member's_sign": {"agree": 3, "disagree": 0}, "on_each_pair's_order": {"agree": 3, "disagree": 0}, "mean_difference": 0.213, "mean_absolute_difference_as_percent_of_the_mean_size": 2.6, "mean_absolute_difference_in_changes_between_members_as_percent_of_their_mean_size": 40.8}, "CCSD(T) against ωB97M-V": {"on_each_member's_sign": {"agree": 3, "disagree": 0}, "on_each_pair's_order": {"agree": 3, "disagree": 0}, "mean_difference": 0.297, "mean_absolute_difference_as_percent_of_the_mean_size": 2.8, "mean_absolute_difference_in_changes_between_members_as_percent_of_their_mean_size": 32.0}}}, {"quantity": "the threshold at 0 K of dissociative attachment, with the electron on what remains, in eV", "methods_and_checks": ["A threshold is the least energy that an electron has to bring for the parts at rest, with no barrier or resonance calculated, and a negative one means that the step gives out energy. Single points in PySCF, in a triple-zeta basis with diffuse functions (quadruple zeta for CCSD(T)), on ωB97X-D3(BJ) structures, with a shared spin–orbit shift and, unless the value is vertical, zero-point energy. A member may never have been made. Each ion has the lowest form that any start reached. Other isomers weren't searched for, and may lie lower. Thresholds of attachment aren't checked against measurements."], "members": [{"member": "e⁻ + IrH(chd) → Ir(chd)⁻ + H (L = chd, 1,3-cyclohexadiene)", "ωB97M-V": 3.12, "PBE0-D3(BJ)": 3.02, "r²SCAN-D4": 2.99, "B2GP-PLYP-D3(BJ)": 3.08, "CCSD(T)": 3.02}, {"member": "e⁻ + IrH(CO) → Ir(CO)⁻ + H (L = CO, carbonyl)", "note": "ωB97M-V is 0.37 eV from CCSD(T) for this value, so the main value is unsure.", "ωB97M-V": 1.74, "PBE0-D3(BJ)": 1.5, "r²SCAN-D4": 1.52, "B2GP-PLYP-D3(BJ)": 1.22, "CCSD(T)": 1.37}, {"member": "e⁻ + IrH(PF3) → Ir(PF3)⁻ + H (L = PF3, trifluorophosphine)", "note": "The triplet of Ir(PF3)⁻ lies too close to its singlet to be sure of its spin.", "ωB97M-V": 1.71, "PBE0-D3(BJ)": 1.54, "r²SCAN-D4": 1.57, "B2GP-PLYP-D3(BJ)": 1.27, "CCSD(T)": 1.41}], "agreement": {"margin": 0.05, "all methods": {"on_each_member's_sign": {"agree": 3, "disagree": 0}, "on_each_pair's_order": {"agree": 2, "disagree": 0, "too_close_to_tell": 1}}, "PBE0-D3(BJ) against ωB97M-V": {"on_each_member's_sign": {"agree": 3, "disagree": 0}, "on_each_pair's_order": {"agree": 2, "disagree": 0, "too_close_to_tell": 1}, "mean_difference": -0.17, "mean_absolute_difference_as_percent_of_the_mean_size": 7.8, "mean_absolute_difference_in_changes_between_members_as_percent_of_their_mean_size": 9.9}, "r²SCAN-D4 against ωB97M-V": {"on_each_member's_sign": {"agree": 3, "disagree": 0}, "on_each_pair's_order": {"agree": 2, "disagree": 0, "too_close_to_tell": 1}, "mean_difference": -0.163, "mean_absolute_difference_as_percent_of_the_mean_size": 7.5, "mean_absolute_difference_in_changes_between_members_as_percent_of_their_mean_size": 6.4}, "B2GP-PLYP-D3(BJ) against ωB97M-V": {"on_each_member's_sign": {"agree": 3, "disagree": 0}, "on_each_pair's_order": {"agree": 2, "disagree": 0, "too_close_to_tell": 1}, "mean_difference": -0.333, "mean_absolute_difference_as_percent_of_the_mean_size": 15.2, "mean_absolute_difference_in_changes_between_members_as_percent_of_their_mean_size": 34.0}, "CCSD(T) against ωB97M-V": {"on_each_member's_sign": {"agree": 3, "disagree": 0}, "on_each_pair's_order": {"agree": 2, "disagree": 0, "too_close_to_tell": 1}, "mean_difference": -0.257, "mean_absolute_difference_as_percent_of_the_mean_size": 11.7, "mean_absolute_difference_in_changes_between_members_as_percent_of_their_mean_size": 19.1}}}]}